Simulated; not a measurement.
{"title": "SiHCl₃(g) + H* → SiHCl₂* + HCl(g), at a surface Si atom on H-covered Si(110)", "sort": "exchange with a surface group", "process": "epitaxy on Si from the vapour, or its doping, pretreatment or contamination", "equation": "SiHCl₃(g) + H* → SiHCl₂* + HCl(g)", "surface": "H-covered Si(110): unreconstructed. Each dangling bond bears H. The site is a surface Si atom. In the equation, * marks a group on the surface.", "molecules": ["trichlorosilane"], "series": [{"series": "exchange with a surface group, as the reaction changes (crystal: Si; face: (110); cover of the other sites: H; at a surface Si atom)", "what_changes": "the reaction", "here": "SiHCl₃(g) + H* → SiHCl₂* + HCl(g)"}, {"series": "exchange with a surface group, as the face changes (reaction: SiHCl₃(g) + H* → SiHCl₂* + HCl(g); crystal: Si; cover of the other sites: H)", "what_changes": "the face", "here": "(110), at a surface Si atom"}, {"series": "exchange with a surface group, as the crystal changes (reaction: SiHCl₃(g) + H* → SiHCl₂* + HCl(g); face: (110); cover of the other sites: H)", "what_changes": "the crystal", "here": "Si, at a surface Si atom"}], "method": {"slab": "The slab has 5 atomic layers, and was built at the bulk's r²SCAN+rVV10 lattice constants. Its lowest layer is held, as is the underside's ending of H. The top's reconstruction and cover were chosen, and weren't tested against others. For this record DFT relaxed all but the 24 held atoms of the slab's 84 (Si₆₀H₂₄), in a periodic cell of 11.53 by 10.87 Å at 90° (1.25 nm²) that is 27.5 Å high.", "dft": "Plane-wave PAW DFT in our DFT code, with a cutoff of 510 eV (around which the plane waves fade out), a 2×2 mesh of k-points shifted from Γ by 0.5 and 0.5 of a step, Gaussian smearing of 0.02 eV and a dipole correction. Each gas is one molecule in a box, at the same cutoff. Structures were converged on r²SCAN+rVV10's own forces, to 0.03 eV/Å unless a doubt says otherwise, by our optimiser, in which a learned potential only chooses the next point. Each energy is then a single point with a search for lower electronic states, magnetic ones included. The values in HSE06-D3(BJ), rev-vdW-DF2, RPBE and ωB97M-V are such single points on r²SCAN+rVV10's structures, and not those methods' own minima or saddles. RPBE has no dispersion term, so can put a state that dispersion binds, as it does a large adsorbed molecule, far too high.", "search": "Paths were searched with the potential PET-MAD (PET-MAD-S 1.6, learned from r²SCAN without spin), with D3(BJ) added. From 2 choices of reacting atoms it relaxed 112 poses with the bonds half made, tried to climb from 16 of them to saddles, and drove the bonds from 10 other starts, and found 21 paths, repeats included. The choices were of these sorts: the two bonds swap partners; the molecule's Si atom gives one of its own H atoms to the leaving group, and takes the surface's. 3 of the lowest paths were then tried in DFT. The record gives one that runs downhill from the gas if there is one, and otherwise the lowest, preferring those without side reactions. Each saddle has a negative curvature in DFT, and was followed down on both sides. A lower path, or another reaction altogether, may exist. Any barrier between the gas and the path's start wasn't searched for in DFT.", "clusters": "A value “on a cluster” is the slab's in ωB97M-V, plus the named method's less ωB97M-V's on H11Cl3Si5, which is cut from each structure around the reacting atoms, with H on its 7 cut bonds. A gas is its own cluster. Those runs are our DFT code's, all-electron and scalar-relativistic, with the functionals in x2c-TZVPPall with added diffuse functions, and with no counterpoise correction. CCSD(T) is on restricted Hartree–Fock orbitals, with a frozen core and frozen natural orbitals, in x2c-TZVPPall, and MP2 adds the step to x2c-QZVPPall with diffuse functions, without extrapolating. Whatever the cluster leaves out, such as most of a molecule's binding by dispersion, stays the hybrid's. As a test of the cut, the change from r²SCAN+rVV10 to ωB97M-V in the barrier differs by 0.03 eV between cluster and slab, or 1% of that value.", "zero_point_terms": "They are harmonic, from the vibrations of 12 atoms at and around the reacting bonds, with all the others held. Each is for r²SCAN+rVV10's own states, and needn't suit a method whose value is between others.", "warnings": "The optimiser's points go through the program's interface for dynamics, which can warn of a trajectory's energy whenever the search jumps to an unrelated structure. A real change of electronic state at a given structure shows against its single point, and is then listed as a doubt."}, "known_errors": ["This sort of step hasn't been checked against measurements. Where 17 of our saddles' energies from the gas were set against experiments, mostly for small molecules on silicon and metals, r²SCAN+rVV10 was off by 0.38 eV on average (70% of their mean size), and too low in 16. On the same structures the error was 0.30 eV (55%) in rev-vdW-DF2, 0.28 eV (51%) in RPBE.", "In 94 random steps of this kind, a second search with two to four times the tries found a path more than 0.1 eV lower, or one with no barrier, in 6, where barriers averaged 1.0 eV. Six slower ones hadn't ended, and neither search can find a mechanism that wasn't among its routes.", "On our structures, mostly of non-metals, VASP's single points repeated 133 of r²SCAN+rVV10's barriers to 0.008 eV on average (1% of their mean size), and 159 reaction energies to 0.012 eV (1%). A finer k-mesh moved such values by under 0.01 eV on average (under 1%), and by 0.17 eV at most.", "Energies are electronic ones, extrapolated to no smearing, with no zero-point, thermal or entropy terms and no spin–orbit coupling. They hold for this slab and coverage, and the slab's size wasn't varied for this case."], "reacting_bonds": {"site_and_mechanism": "the two bonds swap partners", "bonds_to_form": ["Si85–Si5", "Cl86–H83"], "bonds_to_break": ["Si85–Cl86", "Si5–H83"]}, "outcome": "One saddle was found on the path.", "values": [{"quantity": "barrier", "definition": "The energy of the saddle less that of the path's start.", "eV": {"r²SCAN+rVV10": 2.48, "CCSD(T) on a cluster": 2.81, "HSE06-D3(BJ)": 2.43, "rev-vdW-DF2": 2.34, "RPBE": 2.8, "ωB97M-V": 2.81}, "agreement": "The slab's 4 methods with dispersion span 0.47 eV, or 19% of r²SCAN+rVV10's value.", "zero_point_term_to_add_eV": {"r²SCAN+rVV10": -0.08}}, {"quantity": "saddle's energy from the gas", "definition": "The energy of the saddle less that of the reactants apart. It's negative where the saddle lies below the gas's level.", "eV": {"r²SCAN+rVV10": 2.21, "CCSD(T) on a cluster": 2.49, "HSE06-D3(BJ)": 2.05, "rev-vdW-DF2": 2.07, "RPBE": 2.96, "ωB97M-V": 2.48}, "agreement": "The slab's 4 methods with dispersion agree on the sign, and span 0.43 eV, or 19% of r²SCAN+rVV10's value. RPBE, without dispersion, has the same sign as r²SCAN+rVV10.", "zero_point_term_to_add_eV": {"r²SCAN+rVV10": -0.07}}, {"quantity": "reverse barrier", "definition": "The energy of the saddle less that of the path's end.", "eV": {"r²SCAN+rVV10": 1.62, "CCSD(T) on a cluster": 1.96, "HSE06-D3(BJ)": 1.74, "rev-vdW-DF2": 1.58, "RPBE": 1.82, "ωB97M-V": 1.92}, "agreement": "The slab's 4 methods with dispersion span 0.34 eV, or 21% of r²SCAN+rVV10's value.", "zero_point_term_to_add_eV": {"r²SCAN+rVV10": -0.06}}, {"quantity": "largest rise", "definition": "Each method's own largest rise from one state to a later one, between the reactants and the products, among the states that it calculated. In r²SCAN+rVV10 it's from the path's start to the saddle.", "eV": {"r²SCAN+rVV10": 2.48, "CCSD(T) on a cluster": 2.81, "HSE06-D3(BJ)": 2.43, "rev-vdW-DF2": 2.34, "RPBE": 2.96, "ωB97M-V": 2.81}, "agreement": "The slab's 4 methods with dispersion span 0.47 eV, or 19% of r²SCAN+rVV10's value.", "zero_point_term_to_add_eV": {"r²SCAN+rVV10": -0.08}}, {"quantity": "adsorption energy", "definition": "The energy of the path's start less that of the reactants apart. It's negative where the gas binds, before it reacts. Only places near the reacting sites were searched.", "eV": {"r²SCAN+rVV10": -0.27, "CCSD(T) on a cluster": -0.32, "HSE06-D3(BJ)": -0.38, "rev-vdW-DF2": -0.27, "RPBE": 0.16, "ωB97M-V": -0.33}, "agreement": "The slab's 4 methods with dispersion agree on the sign, and span 0.11 eV, or 41% of r²SCAN+rVV10's value. RPBE, without dispersion, has the opposite sign to r²SCAN+rVV10.", "zero_point_term_to_add_eV": {"r²SCAN+rVV10": 0.01}}, {"quantity": "reaction energy", "definition": "The energy of the products apart less that of the reactants apart. It's negative where the step releases energy. The surface after was relaxed from this path's end, and may not be in its lowest form.", "eV": {"r²SCAN+rVV10": 0.82, "CCSD(T) on a cluster": 0.75, "HSE06-D3(BJ)": 0.56, "rev-vdW-DF2": 0.71, "RPBE": 1.1, "ωB97M-V": 0.8}, "agreement": "The slab's 4 methods with dispersion agree on the sign, and span 0.26 eV, or 32% of r²SCAN+rVV10's value. RPBE, without dispersion, has the same sign as r²SCAN+rVV10.", "zero_point_term_to_add_eV": {"r²SCAN+rVV10": -0.05}}, {"quantity": "reaction energy to the lowest product found", "definition": "The same equation's energy, to the lowest product of a separate search over sites and conformers, which a learned potential proposed and DFT relaxed. No path to that product was calculated. This case's series take this value. In it Si5 is bonded to Si3, Si2, Si17 and Si85; H83 is bonded to Si85; Si85 is bonded to H83, Cl88, Cl87 and Si5.", "eV": {"r²SCAN+rVV10": 0.7, "HSE06-D3(BJ)": 0.44, "rev-vdW-DF2": 0.61, "RPBE": 1.05, "ωB97M-V": 0.65}, "agreement": "The slab's 4 methods with dispersion agree on the sign, and span 0.26 eV, or 37% of r²SCAN+rVV10's value. RPBE, without dispersion, has the same sign as r²SCAN+rVV10."}, {"quantity": "reaction energy before anything leaves", "definition": "The energy of the path's end less that of the reactants apart.", "eV": {"r²SCAN+rVV10": 0.59, "CCSD(T) on a cluster": 0.52, "HSE06-D3(BJ)": 0.3, "rev-vdW-DF2": 0.49, "RPBE": 1.14, "ωB97M-V": 0.56}, "agreement": "The slab's 4 methods with dispersion agree on the sign, and span 0.29 eV, or 49% of r²SCAN+rVV10's value. RPBE, without dispersion, has the same sign as r²SCAN+rVV10.", "zero_point_term_to_add_eV": {"r²SCAN+rVV10": -0.01}}, {"quantity": "desorption energy of what leaves", "definition": "The energy of the products apart less that of the path's end. It includes the surface's relaxation afterwards, and no barrier to it was searched for.", "eV": {"r²SCAN+rVV10": 0.23, "CCSD(T) on a cluster": 0.23, "HSE06-D3(BJ)": 0.25, "rev-vdW-DF2": 0.22, "RPBE": -0.04, "ωB97M-V": 0.24}, "agreement": "The slab's 4 methods with dispersion agree on the sign, and span 0.03 eV, or 13% of r²SCAN+rVV10's value. RPBE, without dispersion, has the opposite sign to r²SCAN+rVV10.", "zero_point_term_to_add_eV": {"r²SCAN+rVV10": -0.04}}], "rate_constants": {"about": "log₁₀ of rates in s⁻¹ over one saddle at one site, by harmonic transition-state theory. Each takes its method's energies, and r²SCAN+rVV10's quantum vibrations of the atoms that the zero-point terms cover, with those under 50 cm⁻¹ raised to that. The spread is that of the methods with dispersion. It isn't the whole error, since tunnelling, other paths, anharmonic motion and the other atoms' entropy are left out. None is given where a barrier is too low for the theory, or from a molecule that the method binds by under 3kT. They haven't been checked against measurements, and aren't rates of growth or etching.", "tables": [{"of": "From the gas over the saddle. It's for a free site and an ideal gas at 1 Torr, and holds while adsorbed molecules mostly desorb again. None is given where they would mostly fill the site.", "rates": [{"celsius": 400, "log10_per_second": {"r²SCAN+rVV10": -14.8, "CCSD(T) on a cluster": -16.9, "HSE06-D3(BJ)": -13.6, "rev-vdW-DF2": -13.8, "RPBE": -20.4, "ωB97M-V": -16.8}, "spread_in_decades": 3.3}, {"celsius": 600, "log10_per_second": {"r²SCAN+rVV10": -10.9, "CCSD(T) on a cluster": -12.5, "HSE06-D3(BJ)": -10.0, "rev-vdW-DF2": -10.1, "RPBE": -15.2, "ωB97M-V": -12.4}, "spread_in_decades": 2.5}, {"celsius": 800, "log10_per_second": {"r²SCAN+rVV10": -8.4, "CCSD(T) on a cluster": -9.7, "HSE06-D3(BJ)": -7.6, "rev-vdW-DF2": -7.7, "RPBE": -11.9, "ωB97M-V": -9.6}, "spread_in_decades": 2.1}, {"celsius": 1000, "log10_per_second": {"r²SCAN+rVV10": -6.6, "CCSD(T) on a cluster": -7.7, "HSE06-D3(BJ)": -6.0, "rev-vdW-DF2": -6.1, "RPBE": -9.6, "ωB97M-V": -7.7}, "spread_in_decades": 1.7}]}, {"of": "From the path's start over the saddle. The molecule can desorb instead, so this doesn't rank gases by how readily they react.", "rates": [{"celsius": 400, "log10_per_second": {"r²SCAN+rVV10": -5.5, "CCSD(T) on a cluster": -8.0, "HSE06-D3(BJ)": -5.1, "rev-vdW-DF2": -4.5, "RPBE": null, "ωB97M-V": -8.0}, "spread_in_decades": 3.5}, {"celsius": 600, "log10_per_second": {"r²SCAN+rVV10": -1.3, "CCSD(T) on a cluster": -3.2, "HSE06-D3(BJ)": -1.1, "rev-vdW-DF2": -0.6, "RPBE": null, "ωB97M-V": -3.3}, "spread_in_decades": 2.7}, {"celsius": 800, "log10_per_second": {"r²SCAN+rVV10": null, "CCSD(T) on a cluster": -0.3, "HSE06-D3(BJ)": 1.5, "rev-vdW-DF2": null, "RPBE": null, "ωB97M-V": -0.3}}, {"celsius": 1000, "log10_per_second": {"r²SCAN+rVV10": null, "CCSD(T) on a cluster": null, "HSE06-D3(BJ)": 3.3, "rev-vdW-DF2": null, "RPBE": null, "ωB97M-V": null}}]}, {"of": "Backwards from the path's end over the saddle. The molecule can desorb instead, so this doesn't rank gases by how readily they react.", "rates": [{"celsius": 400, "log10_per_second": {"r²SCAN+rVV10": 0.0, "CCSD(T) on a cluster": -2.6, "HSE06-D3(BJ)": -1.0, "rev-vdW-DF2": 0.3, "RPBE": null, "ωB97M-V": -2.3}, "spread_in_decades": 2.9}]}]}, "states": {"about": "All of these are r²SCAN+rVV10's, unless a key names another method. An atom's number is its place in the cell, and a bonded neighbour is any atom within about 1.3 times the sum of the covalent radii, which at a saddle can be a mere contact. Energies count from the surface before the step, with any arriving gas far away. An imaginary wavenumber is from DFT's curvature along a direction that the optimiser's model gave, so its size is a lower limit. Stiff vibrations are the harmonic ones above 1300 cm⁻¹, of the atoms around the reacting bonds alone. Bader's charges are left out where their basins were doubtful, and on a slab with covalent bonds between like atoms, where their signs can mislead. Löwdin's are on another scale, and are too positive by the electrons that their orbitals miss, as their mean shows. A slab's gap and edges are those of the whole thin slab at its k-points, surface states and underside included, so they aren't the material's own. Those points omit Γ, so they can overstate even the slab's gap, and serve only to compare states. Where a molecule has no bound empty level, its LUMO is a state of its box. The dipole is the whole cell's, and is positive where its positive end is on top.", "in_order": [{"state": "the surface before the step", "is": "a minimum", "lengths_Å": {"Si5–H83": 1.5}, "stiff_vibrations_per_cm": [2146, 2147, 2152], "bonded_neighbours_Å": {"Si5": "H83 1.50, Si2 2.34, Si3 2.34, Si17 2.35", "H83": "Si5 1.50"}, "loewdin_charges_e": {"Si5": 0.14, "H83": -0.05, "mean of all atoms": 0.04}, "gap_eV": {"r²SCAN+rVV10": 2.07, "HSE06-D3(BJ)": 2.5}, "band_edges_from_the_vacuum_eV": {"r²SCAN+rVV10": {"highest_filled": -5.29, "lowest_empty": -3.23}, "HSE06-D3(BJ)": {"highest_filled": -5.52, "lowest_empty": -3.02}}, "dipole_e_Å": 0.0}, {"state": "the arriving gas", "is": "a molecule of SiHCl₃", "lengths_Å": {"Si85–Cl86": 2.03}, "stiff_vibrations_per_cm": [2303], "bonded_neighbours_Å": {"Si85": "H89 1.47, Cl88 2.03, Cl86 2.03, Cl87 2.03", "Cl86": "Si85 2.03"}, "loewdin_charges_e": {"Si85": 1.09, "Cl86": -0.22, "mean of all atoms": 0.07}, "homo_lumo_gap_eV": {"r²SCAN+rVV10": 7.45, "HSE06-D3(BJ)": 8.21}}, {"state": "the path's start", "is": "a minimum", "energy_eV": -0.27, "lengths_Å": {"Si85–Si5": 4.28, "Cl86–H83": 3.11, "Si85–Cl86": 2.03, "Si5–H83": 1.49}, "stiff_vibrations_per_cm": [2151, 2152, 2170, 2296], "bonded_neighbours_Å": {"Si5": "H83 1.49, Si17 2.34, Si2 2.34, Si3 2.34", "H83": "Si5 1.49", "Si85": "H89 1.47, Cl88 2.03, Cl86 2.03, Cl87 2.03", "Cl86": "Si85 2.03"}, "loewdin_charges_e": {"Si5": 0.15, "H83": -0.08, "Si85": 1.07, "Cl86": -0.22, "mean of all atoms": 0.04}, "gap_eV": {"r²SCAN+rVV10": 2.07, "HSE06-D3(BJ)": 2.5}, "dipole_e_Å": -0.1}, {"state": "the saddle", "is": "a saddle", "energy_eV": 2.21, "lengths_Å": {"Si85–Si5": 2.66, "Cl86–H83": 1.74, "Si85–Cl86": 2.69, "Si5–H83": 1.83}, "angles_deg": {"Cl86–Si85–Si5": 81, "H83–Si5–Si85": 39, "Si85–Cl86–H83": 38, "Si5–H83–Cl86": 155}, "imaginary_wavenumber_per_cm": 813, "stiff_vibrations_per_cm": [2180, 2188, 2239], "bonded_neighbours_Å": {"Si5": "H83 1.83, Si3 2.35, Si2 2.36, Si17 2.38, Si85 2.66", "H83": "Si85 1.71, Si5 1.83", "Si85": "H89 1.47, H83 1.71, Cl87 2.03, Cl88 2.04, Cl86 2.69, Si5 2.66", "Cl86": "Si85 2.69"}, "loewdin_charges_e": {"Si5": 0.1, "H83": 0.09, "Si85": 0.93, "Cl86": -0.41, "mean of all atoms": 0.04}, "gap_eV": {"r²SCAN+rVV10": 2.03, "HSE06-D3(BJ)": 2.46}, "dipole_e_Å": -0.48}, {"state": "the path's end", "is": "a minimum", "energy_eV": 0.59, "lengths_Å": {"Si85–Si5": 2.36, "Cl86–H83": 1.29, "Si85–Cl86": 4.57, "Si5–H83": 4.43}, "stiff_vibrations_per_cm": [2165, 2177, 2237, 2832], "bonded_neighbours_Å": {"Si5": "Si3 2.35, Si85 2.36, Si2 2.36, Si17 2.38", "H83": "Cl86 1.29", "Si85": "H89 1.48, Cl88 2.05, Cl87 2.08, Si5 2.36", "Cl86": "H83 1.29"}, "loewdin_charges_e": {"Si5": -0.03, "H83": 0.26, "Si85": 0.78, "Cl86": -0.2, "mean of all atoms": 0.04}, "gap_eV": {"r²SCAN+rVV10": 2.05, "HSE06-D3(BJ)": 2.49}, "dipole_e_Å": -0.27}, {"state": "the surface after the step", "is": "a minimum", "lengths_Å": {"Si85–Si5": 2.36}, "stiff_vibrations_per_cm": [2167, 2172, 2234], "bonded_neighbours_Å": {"Si5": "Si3 2.35, Si2 2.36, Si85 2.36, Si17 2.38", "Si85": "H89 1.48, Cl88 2.05, Cl87 2.06, Si5 2.36"}, "loewdin_charges_e": {"Si5": -0.03, "Si85": 0.79, "mean of all atoms": 0.04}, "gap_eV": {"r²SCAN+rVV10": 2.05, "HSE06-D3(BJ)": 2.48}, "band_edges_from_the_vacuum_eV": {"r²SCAN+rVV10": {"highest_filled": -5.61, "lowest_empty": -3.56}, "HSE06-D3(BJ)": {"highest_filled": -5.86, "lowest_empty": -3.37}}, "dipole_e_Å": -0.22}, {"state": "the leaving gas", "is": "a molecule of HCl", "lengths_Å": {"Cl86–H83": 1.28}, "stiff_vibrations_per_cm": [2972], "bonded_neighbours_Å": {"H83": "Cl86 1.28", "Cl86": "H83 1.28"}, "loewdin_charges_e": {"H83": 0.28, "Cl86": -0.19, "mean of all atoms": 0.05}, "homo_lumo_gap_eV": {"r²SCAN+rVV10": 7.77, "HSE06-D3(BJ)": 8.29}}]}, "structures": {"about": "Positions in Å of the reacting groups and the atoms that hold them, with the vacuum along +z. The slab is periodic in its plane, so two bonded atoms may be printed a cell apart. The minima and saddles are r²SCAN+rVV10's.", "the path's start": "Si2 3.84 1.37 14.89; Si3 7.69 1.38 14.89; Si5 5.77 2.72 14.85; Si17 5.77 4.08 12.95; H83 5.76 3.64 16.03; Si85 5.82 4.20 18.87; Cl86 7.49 3.09 18.55; Cl87 4.17 3.03 18.61; Cl88 5.84 4.92 20.76; H89 5.78 5.32 17.92", "the saddle": "Si2 3.82 1.33 14.90; Si3 7.74 1.32 14.89; Si5 5.79 2.62 14.91; Si17 5.76 4.09 13.04; H83 6.53 3.12 16.51; Si85 5.10 3.69 17.25; Cl86 7.62 2.99 17.86; Cl87 4.45 2.22 18.49; Cl88 5.55 5.46 18.16; H89 3.89 4.05 16.48", "the path's end": "Si2 3.82 1.32 14.84; Si3 7.70 1.33 14.88; Si5 5.76 2.65 14.93; Si17 5.76 4.09 13.03; H83 8.08 1.49 18.52; Si85 5.46 3.31 17.17; Cl86 9.36 1.38 18.56; Cl87 5.64 1.53 18.23; Cl88 6.77 4.60 18.07; H89 4.10 3.81 17.46"}, "run_times": ["relaxations with the learned potential PET-MAD and D3(BJ) (84 atoms): 15 s on 8 vCPUs (Intel Xeon).", "search for the step's paths with the learned potential PET-MAD and D3(BJ) (89 atoms): 2,564 s on 16 vCPUs (AMD EPYC).", "r²SCAN+rVV10 relaxation in our DFT code, with the learned potential PET-MAD choosing the steps, 8 runs (84 to 89 atoms): 30 to 105 s each on 16 vCPUs (AMD EPYC, Intel Xeon).", "r²SCAN+rVV10 single point in our DFT code, with a search for lower electronic states, 11 runs (84 to 89 atoms): 48 to 115 s each on 16 vCPUs (AMD EPYC, Intel Xeon).", "r²SCAN+rVV10 relaxation of a molecule in our DFT code, with the learned potential PET-MAD choosing the steps, 2 runs (2 to 5 atoms): 11 to 15 s each on 8 vCPUs (AMD EPYC).", "r²SCAN+rVV10 single point of a molecule in our DFT code, with a search for lower electronic states, 2 runs (2 to 5 atoms): 13 to 18 s each on 8 vCPUs (AMD EPYC).", "r²SCAN+rVV10 search for saddles and their ends in our DFT code, with the learned potential PET-MAD choosing the steps (89 atoms): 617 s on 16 vCPUs (AMD EPYC).", "search for the lowest product with the learned potential PET-MAD and D3(BJ) (89 atoms): 403 s on 16 vCPUs (AMD EPYC).", "rev-vdW-DF2 single point in our DFT code, with a search for lower electronic states, 2 runs (84 to 87 atoms): 33 to 89 s each on 16 vCPUs (AMD EPYC, AMD EPYC 9755).", "RPBE single point in our DFT code, with a search for lower electronic states, 2 runs (84 to 87 atoms): 25 to 65 s each on 16 vCPUs (AMD EPYC, AMD EPYC 9755).", "HSE06-D3(BJ) single point in our DFT code, with a search for lower electronic states (87 atoms): 16 s on one H100.", "ωB97M-V single point in our DFT code, with a search for lower electronic states (87 atoms): 46 s on one H100.", "rev-vdW-DF2 single point of a molecule in our DFT code, with a search for lower electronic states, 2 runs (2 to 5 atoms): 10 to 12 s each on 8 vCPUs (AMD EPYC).", "RPBE single point of a molecule in our DFT code, with a search for lower electronic states, 2 runs (2 to 5 atoms): 5 to 7 s each on 8 vCPUs (AMD EPYC).", "HSE06-D3(BJ) single point of a molecule in our DFT code, with a search for lower electronic states, 2 runs (2 to 5 atoms): 10 to 16 s each on 8 vCPUs (AMD EPYC).", "ωB97M-V single point of a molecule in our DFT code, with a search for lower electronic states, 2 runs (2 to 5 atoms): 26 to 86 s each on 8 vCPUs (AMD EPYC).", "HSE06-D3(BJ) single point in our DFT code, with a search for lower electronic states (84 atoms): 15 s on one H200.", "ωB97M-V single point in our DFT code, with a search for lower electronic states (84 atoms): 38 s on one H200.", "rev-vdW-DF2 single points on 4 structures in our DFT code, with a search for lower electronic states (89 atoms): 184 s on 16 vCPUs (AMD EPYC).", "RPBE single points on 4 structures in our DFT code, with a search for lower electronic states (89 atoms): 190 s on 16 vCPUs (AMD EPYC).", "HSE06-D3(BJ) single points on 4 structures in our DFT code, with a search for lower electronic states (89 atoms): 55 s on one H100.", "ωB97M-V single points on 4 structures in our DFT code, with a search for lower electronic states (89 atoms): 165 s on one H200.", "r²SCAN+rVV10 force constants by finite differences in our DFT code, 5 runs (84 to 89 atoms): 230 to 585 s each on 16 vCPUs (AMD EPYC).", "r²SCAN+rVV10 force constants by finite differences in our DFT code, 2 runs (2 to 5 atoms): 22 to 65 s each on 8 vCPUs (AMD EPYC).", "single points of a molecule or a capped cluster in HSE06-D3(BJ), ωB97M-V, r²SCAN+rVV10, in a triple-zeta basis, in our DFT code, 7 runs (2 to 19 atoms): 4 to 22 s each on 8 vCPUs (AMD EPYC).", "CCSD(T) of a molecule or a capped cluster in a triple-zeta basis, with MP2 in a quadruple-zeta one, in our DFT code, 3 runs (2 to 14 atoms): 4 to 33 s each on 8 vCPUs (AMD EPYC).", "CCSD(T) of a molecule or a capped cluster in a triple-zeta basis, with MP2 in a quadruple-zeta one, in our DFT code, 4 runs (17 to 19 atoms): 44 to 208 s each on 16 vCPUs (AMD EPYC, Intel Xeon)."]}